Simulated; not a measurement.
{"formula": "HfNbMn4", "space_group": "P-3m1", "property": "magnetocrystalline anisotropy and orbital moments", "method": {"name": "r²SCAN with spin–orbit coupling, in the projected form, by second variation, summed by tetrahedra, without the spins' canting", "program": "dft", "known_error": "On 20 ferromagnetic metals in our tests, given their measured structures and orders, it had the measured easy direction for 16 and the anisotropy constant within a factor of two for 10, but another order can reverse its sign. r²SCAN has no unique form for spins that can tilt. On 60 random magnets with small cells, in the DFT code but with smearing, older PAW data and coarser k-meshes, the spin–orbit part in its multicollinear form, which we trust less, differed from the projected form's by a median of 21%, and had the other sign for 6."}, "notes": ["With so heavy an element, second variation can be a third off a self-consistent result.", "The anisotropy is for 0 K, and includes the dipolar energy. We haven't tested the orbital moments against measurements.", "The remaining notes are on the crystal's structure and ground state.", "A non-collinear magnetic order, of which none was calculated, may be lower.", "r²SCAN can give a metal moments that are too large, or that the real one lacks, and can choose the wrong order.", "r²SCAN's large moments on Mn made several metals' volumes over 5% too large in our tests."], "caution": "The crystal's structure or ground state is in some doubt; see the notes after the results.", "structure": {"cell": {"a": 5.089, "c": 8.16}, "sites": [["Hf", "2d", "1/3", "2/3", 0.0718], ["Nb", "2d", "1/3", "2/3", 0.4353], ["Mn", "1a", 0, 0, 0], ["Mn", "1b", 0, 0, 0.5], ["Mn", "6i", 0.1714, 0.8286, 0.7468]], "relaxed_in": "r²SCAN", "starting_structure": "a calculated one, made by putting other elements into a structure from the Materials Project or the Crystallography Open Database and relaxing it with the learned potential PET-OMat"}, "values": {"anisotropy_constant_MJ_per_m3": 0.38, "anisotropy_energy_meV_per_magnetic_atom": 0.054, "easy_axis": "[2 4 −3]", "hard_axis": "[0.50 1 0.39]", "direction_is_clear_of_the_k_point_error": true, "orbital_moments_μB": {"spins along [2 4 −3]": {"Hf": -0.013, "Nb": 0.006, "Mn1": -0.014, "Mn3": -0.005}, "spins along a": {"Hf": -0.019, "Nb": -0.005, "Mn1": -0.006, "Mn3": -0.005}}}, "ground_state": {"method": "r²SCAN", "program": "dft", "energy_above_hull_meV_per_atom": 4, "magnetic_order": "antiferromagnetic"}, "notes_on_the_results": {"notes": ["In the calculated order, spins are opposed in 2/3 of the Mn3–Mn3 pairs at 2.47 Å and in all of the Mn2–Mn3 pairs at 2.52 Å. An element's sites are numbered as they come in the structure. The real crystal's pattern can be another.", "Spin–orbit coupling is added to the collinear state by second variation. In r²SCAN the spin moments within atomic spheres are Hf ±0.18; Nb ±0.11; Mn1 ±3.08; Mn2 ±2.97; Mn3 ±3.06 and ±3.00 μB.", "The easiest direction is [2 4 −3]. Spins along a cost 0.054 meV per magnetic atom more, and along [0.50 1 0.39], the hardest, 0.220. The barrier between the first two is K = 0.381 MJ/m³, to within about 0.041 from the k-points and how they are summed. The order has less symmetry than the crystal, and this is for the domain whose spins are reversed by the shortest step along [110] and kept by that along a.", "In meV per magnetic atom, the energy along a less that along [2 4 −3] is made of +0.133 from spin–orbit coupling in second variation with smearing, −0.009 from removing the smearing and −0.070 from the dipolar fields between the atoms (without a sample's shape). Half the change in each element's spin–orbit energy is Hf +0.054, Nb +0.056, Mn +0.012. That splits what two elements cause together equally between them, and would add up to the first part if second order were exact.", "Orbital moments are means over a site's atoms, projected on orthogonalised (Löwdin) atomic orbitals, in second variation, and positive where parallel to the atom's spin.", "The dipolar part is summed over the spin density of the run without spin–orbit coupling. It leaves out each atom's field on itself, taking an atom to be all the points that lie nearest to it. With touching spheres as the atoms, it would be −0.068 meV per magnetic atom, in place of −0.070.", "In its projected form, r²SCAN sees the spin density only along the direction that is being tested, so a tilt of the spins away from that direction has no exchange field. Symmetry lets the spins cant when they lie along some of these directions. The projected form leaves out the energy of that canting, which can exceed the whole anisotropy, and reverse its sign.", "The finest k-mesh has 1,024 points. The directions' energies are summed on it by tetrahedra, which have no smearing but converge more slowly with the k-mesh. The density, the spin and orbital moments and the elements' shares have a Gaussian smearing of 0.1 eV. The PAW data and the cutoff, of 528 eV, are the defaults of the DFT code.", "The remaining notes are on the crystal's structure and ground state.", "In its magnetic order, a distortion strains the crystal by up to 1.4% and shifts atoms by up to 0.09 Å, which is averaged out in the structure that is given."]}, "run_times": {"this_property": ["r²SCAN single point (24 atoms, 128 k-points, spin-polarised): 40 s on 16 vCPUs (Intel Xeon).", "NumPy and SciPy, dipolar sum over the spin density: 7 s on 16 vCPUs (Intel Xeon).", "r²SCAN single point with force-theorem magnetic anisotropy, continued from the converged state (24 atoms, 128 k-points, 1,024-point k-mesh for the non-self-consistent bands, spin-polarised): 8.3 min on 16 vCPUs (Intel Xeon).", "Together these used 2.4 vCPU-hours."]}}